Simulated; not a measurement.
{"material": "amorphous SiO₂/largely crystalline HfO₂ with an oxide layer of 75% Pb and 25% Ta", "family": "dipole layers between amorphous silica and largely crystalline hafnia", "design": {"dopant": "Pb", "codopant": "Ta", "share": 25}, "added_cations_1e14_per_cm2": {"Pb": 5.44, "Ta": 1.81}, "method": "Learned potentials made this structure. NEP89 quenched the two films, and PET-MAD relaxed them, and then, with every mass set to 25 u, melted the middle of the stack at 5000 K, held it at 3200 K for 4.5 ps, cooled it to 1400 K in 9 ps and then to 100 K, and relaxed it. r²SCAN at 500 eV (PAW, Γ point, dipole correction) then relaxed it for up to 12 steps, towards 0.12 eV/Å. Atoms tagged 0 stayed where the potentials put them, and those tagged 2 moved as one body. The undoped stacks' and crystalline oxides' values were calculated beforehand in the DFT code, with the same PAW files. A threshold shift is the vacuum step of a blank, which is the same stack with a layer of HfO₂, less this stack's.", "check_against_measurements": "This method missed its check: for six elements, differences between mean shifts were 0.32 V off, where 0.25 was allowed and predicting no change gives 0.44. That supports a large change's direction, and not its size. The other quantities are unchecked. No measured shift was compared for Pb.", "limits": "There is no silicon channel, gate metal or fixed charge, and the layer was put at the interface by hand. The potentials have no explicit long-range electrostatics. PET-MAD's energies favour large dipoles more than r²SCAN's do, so it probably exaggerates differences between layers. The slab's free faces can set its gap. The melt's height is fixed by an assumed volume for each oxide, which the added thickness mostly repeats.", "note": "This is one small glass. Its step scatters from glass to glass by 0.6 to 1.2 V, depending on the layer, so only the mean of many is a prediction. A state's shares are as the DFT code divides it among the atoms, and another division would give other shares.", "zero_of_the_shifts": "The blank only adds HfO₂ to HfO₂, which should shift nothing, yet its vacuum step lies 0.26 ± 0.05 V from that of the stack with no layer, for an unknown cause. So the zero of these shifts is unsure by about that much, and those from the blank were mostly more negative than the measured ones.", "threshold_shift_of_all_cells_V": {"mean": -0.718, "standard_error": 0.073, "cells": 128, "mean_from_the_stack_with_no_layer": -0.453}, "r2SCAN": {"vacuum_step_hafnia_less_silica_eV": -1.124, "slab_gap_eV": 3.221, "highest_filled_state_shares": {"O": 0.9, "Si": 0.0, "Hf": 0.04, "Pb": 0.05, "Ta": 0.0}, "lowest_empty_state_shares": {"O": 0.31, "Si": 0.01, "Hf": 0.03, "Pb": 0.65, "Ta": 0.0}, "threshold_shift_V": -0.698, "largest_force_left_eV_per_angstrom": 0.066, "dopants": {"Pb": {"effective_coordination_number": 3.83, "oxygen_bond_angstrom": 2.355, "share_of_its_oxygens_on_Si": 0.48, "share_of_its_oxygens_on_Hf": 0.57}, "Ta": {"effective_coordination_number": 5.76, "oxygen_bond_angstrom": 1.979, "share_of_its_oxygens_on_Si": 0.31, "share_of_its_oxygens_on_Hf": 0.62}}, "Si_O_Si_bridges": 43, "oxygens_on_one_Si": 10, "O_O_bonds": 0}, "structure_from_the_learned_potentials": {"cell_angstrom": [10.5, 10.5, 30.0], "elements": "O O Si O O O O O O Si Si Si Si O O Si O Si O O O Si Si O O Si O O Si O O O O Si O Si Si O O Si O O O O O O O O Si O O O Si O O O O Si Si Si Si O Si Si O O O O O Si O O Hf O O Hf O Hf Hf O O O Hf Hf O O Hf O Hf O Hf O O O Hf O Hf O O O O O Hf O O O O O O O O O O O O O O O O Hf O O Hf Hf O O O Hf O O Hf Hf O O O Hf O O Hf Hf O Hf Hf Hf Pb O O O O O O Pb O O Pb O Pb O Pb Ta Pb Ta O", "tags": "1100100101001000111011101110101010011110011010010110010101100001001110102121212121212111222222121111122122221112111121111112112222112222122121221111111111111111111", "positions_angstrom": [[2.429, 4.56, 11.845], [4.301, 8.664, 10.016], [0.344, 5.976, 6.36], [9.718, 9.804, 5.548], [4.393, 3.063, 10.767], [4.152, 6.838, 8.047], [7.251, 0.693, 5.432], [8.228, 3.398, 12.374], [0.529, 8.757, 7.667], [5.444, 5.651, 15.131], [0.458, 9.596, 9.039], [3.5, 6.407, 6.62], [4.415, 7.424, 12.995], [6.832, 5.11, 6.91], [0.654, 3.058, 8.091], [5.507, 4.121, 6.778], [7.138, 10.146, 9.887], [8.141, 9.028, 10.53], [8.116, 5.414, 9.359], [6.113, 8.684, 8.052], [1.968, 2.385, 10.086], [5.629, 3.7, 9.88], [7.326, 6.064, 10.643], [4.323, 5.068, 6.163], [2.166, 2.356, 12.601], [2.846, 3.068, 11.233], [8.315, 1.061, 11.64], [5.189, 3.599, 8.286], [0.56, 2.125, 9.368], [5.562, 2.706, 5.906], [5.868, 7.279, 12.385], [8.28, 10.356, 7.636], [4.212, 6.284, 14.162], [6.818, 10.139, 8.319], [4.544, 0.043, 5.516], [3.025, 8.935, 10.98], [7.508, 0.193, 12.707], [4.197, 0.956, 14.283], [9.624, 9.199, 9.904], [5.759, 1.071, 6.07], [3.595, 9.379, 7.667], [2.461, 3.795, 14.617], [6.993, 2.814, 10.108], [9.48, 6.137, 7.289], [5.904, 0.19, 12.443], [8.721, 3.647, 7.64], [3.735, 7.748, 5.658], [1.684, 9.159, 10.091], [0.486, 8.895, 6.033], [8.12, 9.23, 12.177], [8.182, 5.924, 12.026], [1.92, 6.02, 6.837], [4.563, 8.34, 8.471], [7.769, 0.545, 14.243], [1.916, 9.595, 5.588], [5.917, 5.203, 10.485], [0.292, 7.362, 5.463], [1.712, 3.889, 13.185], [8.317, 2.528, 11.017], [8.717, 0.44, 6.164], [3.476, 9.358, 6.038], [0.119, 4.393, 5.881], [10.071, 3.192, 6.875], [4.469, 10.377, 13.125], [9.642, 1.796, 6.163], [0.574, 0.648, 8.663], [0.155, 4.281, 13.278], [3.352, 10.245, 11.921], [4.465, 8.884, 13.849], [8.234, 5.179, 7.777], [7.442, 7.625, 10.226], [5.866, 0.78, 7.666], [6.61, 5.862, 23.041], [5.063, 5.447, 18.969], [4.862, 6.975, 22.75], [6.606, 6.834, 19.246], [6.609, 4.489, 24.513], [5.061, 4.189, 20.491], [1.363, 3.198, 24.141], [6.713, 5.646, 20.932], [3.112, 4.489, 24.512], [6.541, 0.313, 20.782], [8.362, 8.448, 24.137], [2.85, 4.402, 16.673], [1.364, 9.703, 22.554], [1.579, 2.46, 19.714], [8.454, 4.311, 20.439], [0.838, 4.795, 16.273], [3.11, 5.862, 23.038], [3.111, 9.739, 24.513], [10.112, 0.615, 23.037], [10.111, 4.491, 24.514], [3.112, 2.048, 24.567], [6.612, 7.298, 24.566], [1.416, 9.311, 20.447], [1.363, 4.453, 22.557], [1.278, 4.292, 20.331], [6.842, 3.156, 20.297], [4.928, 7.93, 18.722], [3.096, 6.547, 17.001], [4.789, 4.453, 15.985], [8.36, 4.453, 22.558], [8.362, 3.198, 24.14], [10.02, 5.778, 20.935], [10.112, 2.05, 24.565], [3.111, 7.298, 24.563], [4.862, 1.726, 22.75], [10.112, 7.301, 24.565], [2.509, 4.694, 18.654], [0.059, 4.967, 18.856], [6.545, 8.298, 20.658], [8.36, 9.703, 22.553], [3.16, 8.202, 20.525], [10.169, 0.295, 20.97], [10.085, 8.348, 20.552], [3.086, 0.261, 20.85], [8.361, 6.977, 22.749], [3.097, 5.4, 20.9], [8.577, 0.308, 18.965], [3.058, 1.332, 18.88], [1.302, 7.5, 19.012], [4.327, 2.604, 19.692], [10.24, 1.493, 19.319], [6.611, 0.612, 23.04], [9.789, 6.749, 17.2], [2.913, 2.336, 17.067], [10.111, 9.741, 24.506], [1.363, 8.448, 24.137], [4.861, 9.7, 22.556], [1.363, 1.73, 22.75], [8.311, 9.485, 20.441], [9.529, 4.536, 17.083], [4.862, 4.451, 22.555], [6.612, 2.048, 24.566], [6.612, 9.739, 24.512], [4.862, 8.446, 24.139], [9.927, 3.03, 20.675], [8.361, 1.729, 22.749], [3.111, 0.612, 23.041], [3.264, 6.605, 19.076], [1.361, 6.978, 22.748], [4.825, 9.453, 20.379], [10.11, 5.863, 23.041], [4.862, 3.197, 24.139], [2.203, 1.454, 15.01], [5.942, 6.931, 16.044], [3.098, 7.652, 12.025], [8.31, 7.964, 18.938], [8.693, 3.803, 15.311], [8.11, 5.392, 18.691], [6.758, 5.172, 14.269], [7.437, 7.766, 14.019], [9.391, 6.415, 14.377], [9.751, 2.541, 10.235], [6.803, 2.359, 15.144], [1.29, 0.066, 18.814], [0.76, 6.979, 15.576], [9.377, 2.76, 17.952], [4.342, 8.422, 16.485], [9.981, 6.887, 19.135], [6.59, 1.505, 18.762], [8.768, 4.81, 13.589], [4.595, 0.02, 18.66]]}, "structure_after_r2SCAN": {"cell_angstrom": [10.5, 10.5, 30.0], "elements": "O O Si O O O O O O Si Si Si Si O O Si O Si O O O Si Si O O Si O O Si O O O O Si O Si Si O O Si O O O O O O O O Si O O O Si O O O O Si Si Si Si O Si Si O O O O O Si O O Hf O O Hf O Hf Hf O O O Hf Hf O O Hf O Hf O Hf O O O Hf O Hf O O O O O Hf O O O O O O O O O O O O O O O O Hf O O Hf Hf O O O Hf O O Hf Hf O O O Hf O O Hf Hf O Hf Hf Hf Pb O O O O O O Pb O O Pb O Pb O Pb Ta Pb Ta O", "tags": "1100100101001000111011101110101010011110011010010110010101100001001110102121212121212111222222121111122122221112111121111112112222112222122121221111111111111111111", "positions_angstrom": [[2.461, 4.464, 11.8], [4.291, 8.642, 10.016], [0.344, 5.976, 6.36], [9.718, 9.804, 5.548], [4.456, 2.945, 10.768], [4.152, 6.838, 8.047], [7.251, 0.693, 5.432], [8.096, 3.437, 12.202], [0.529, 8.757, 7.667], [5.41, 5.632, 15.249], [0.458, 9.596, 9.039], [3.5, 6.407, 6.62], [4.445, 7.457, 12.952], [6.832, 5.11, 6.91], [0.654, 3.058, 8.091], [5.507, 4.121, 6.778], [7.152, 10.143, 9.882], [8.138, 8.994, 10.493], [8.102, 5.402, 9.361], [6.113, 8.684, 8.052], [2.043, 2.356, 9.99], [5.665, 3.605, 9.858], [7.27, 6.05, 10.638], [4.323, 5.068, 6.163], [2.149, 2.24, 12.489], [2.9, 2.983, 11.178], [8.435, 1.053, 11.642], [5.189, 3.599, 8.286], [0.594, 2.119, 9.353], [5.562, 2.706, 5.906], [5.8, 7.146, 12.214], [8.28, 10.356, 7.636], [4.288, 6.477, 14.278], [6.818, 10.139, 8.319], [4.544, 0.043, 5.516], [3.023, 8.951, 10.975], [7.555, 0.185, 12.652], [4.303, 1.002, 14.182], [9.626, 9.173, 9.889], [5.759, 1.071, 6.07], [3.595, 9.379, 7.667], [2.34, 3.654, 14.521], [7.019, 2.683, 9.984], [9.48, 6.137, 7.289], [5.972, 0.301, 12.296], [8.721, 3.647, 7.64], [3.735, 7.748, 5.658], [1.678, 9.173, 10.1], [0.486, 8.895, 6.033], [8.115, 9.201, 12.138], [8.131, 5.968, 12.031], [1.92, 6.02, 6.837], [4.563, 8.34, 8.471], [7.755, 0.481, 14.204], [1.916, 9.595, 5.588], [5.93, 5.094, 10.48], [0.292, 7.362, 5.463], [1.66, 3.756, 13.068], [8.331, 2.483, 10.93], [8.717, 0.44, 6.164], [3.476, 9.358, 6.038], [0.119, 4.393, 5.881], [10.071, 3.192, 6.875], [4.572, 10.43, 13.008], [9.642, 1.796, 6.163], [0.574, 0.648, 8.663], [0.096, 4.114, 13.085], [3.399, 10.284, 11.866], [4.661, 8.943, 13.705], [8.234, 5.179, 7.777], [7.423, 7.605, 10.18], [5.866, 0.78, 7.666], [6.187, 5.7, 22.843], [4.643, 5.301, 18.758], [4.438, 6.814, 22.552], [6.2, 6.676, 18.893], [6.185, 4.327, 24.315], [4.641, 4.066, 20.293], [0.939, 3.037, 23.943], [6.287, 5.519, 20.701], [2.688, 4.328, 24.314], [6.122, 0.156, 20.604], [7.938, 8.287, 23.938], [2.649, 4.281, 16.538], [0.94, 9.542, 22.356], [1.174, 2.301, 19.528], [8.003, 4.186, 20.268], [0.664, 4.732, 16.096], [2.686, 5.7, 22.84], [2.687, 9.577, 24.315], [9.688, 0.454, 22.839], [9.688, 4.33, 24.315], [2.688, 1.887, 24.369], [6.188, 7.137, 24.368], [0.992, 9.18, 20.253], [0.939, 4.291, 22.359], [0.878, 4.123, 20.138], [6.42, 3.024, 20.066], [4.45, 7.798, 18.587], [2.784, 6.422, 16.844], [4.633, 4.372, 15.879], [7.936, 4.292, 22.36], [7.938, 3.036, 23.942], [9.602, 5.622, 20.733], [9.688, 1.888, 24.367], [2.687, 7.136, 24.365], [4.438, 1.565, 22.552], [9.688, 7.14, 24.366], [2.172, 4.526, 18.495], [-0.236, 4.874, 18.652], [6.15, 8.142, 20.366], [7.936, 9.541, 22.355], [2.723, 8.053, 20.396], [9.763, 0.143, 20.759], [9.672, 8.189, 20.387], [2.66, 0.112, 20.655], [7.937, 6.816, 22.551], [2.685, 5.263, 20.72], [8.152, 0.185, 18.765], [2.664, 1.182, 18.724], [0.898, 7.407, 18.796], [3.926, 2.435, 19.564], [9.839, 1.343, 19.08], [6.187, 0.451, 22.842], [9.453, 6.611, 17.014], [2.67, 2.204, 16.912], [9.687, 9.58, 24.308], [0.939, 8.287, 23.939], [4.437, 9.538, 22.358], [0.939, 1.568, 22.552], [7.897, 9.337, 20.229], [9.362, 4.428, 16.868], [4.439, 4.289, 22.357], [6.188, 1.887, 24.368], [6.188, 9.578, 24.314], [4.438, 8.284, 23.941], [9.482, 2.894, 20.399], [7.937, 1.568, 22.551], [2.687, 0.451, 22.843], [2.835, 6.482, 18.935], [0.937, 6.817, 22.55], [4.412, 9.274, 20.202], [9.687, 5.702, 22.843], [4.439, 3.036, 23.941], [2.21, 1.276, 14.849], [5.804, 6.737, 16.433], [3.071, 7.704, 12.067], [7.938, 7.836, 18.714], [8.571, 3.649, 15.092], [7.788, 5.257, 18.508], [6.724, 5.279, 14.349], [7.428, 7.597, 13.854], [9.422, 6.298, 14.24], [9.797, 2.549, 10.221], [6.651, 2.175, 15.13], [0.891, -0.081, 18.597], [0.592, 7.031, 15.618], [9.171, 2.606, 17.634], [4.102, 8.262, 16.354], [9.574, 6.756, 18.973], [6.133, 1.347, 18.586], [8.776, 4.703, 13.486], [4.192, -0.145, 18.476]]}, "run_times": ["melt and quench of 2 cells with the learned potential PET-MAD, 64 runs (163 atoms): 2,686 to 6,185 s each on 4 vCPUs (AMD EPYC).", "r²SCAN relaxation, 128 runs (163 atoms): 104 to 767 s each on 16 vCPUs (AMD EPYC, Intel Xeon).", "HSE06 single point, 4 runs (163 atoms): 394 to 766 s each on 16 vCPUs (AMD EPYC, Intel Xeon)."]}